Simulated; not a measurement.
{"formula": "Ni2BiTe", "space_group": "Pbcm", "property": "optical response and colour of a metal", "method": {"name": "r²SCAN", "program": "dft", "known_error": "In our tests on 21 metals, its reflectance near 633 nm missed the measured one by 4 percentage points in the median, but by 19 to 28 in copper, TiN and AuAl₂, and in an earlier test by 38 in VN."}, "notes": ["The spectrum is that of independent particles, without local fields or spin–orbit coupling. The free electrons' damping isn't calculated, but taken as 0.1 eV. The transitions between bands are smeared by 0.1 eV, and their lifetimes, which would smooth peaks and dips, are left out.", "A reflectance is a flat surface's at normal incidence, and the colour is that of its mirror reflection in daylight. They and ε are means over polarisations. The film is free-standing and has that mean ε, and the sunlight is AM1.5G. The sphere is far smaller than the wavelength, and a value for a range is a mean over photon energy. The dip is the lowest clear local minimum from 390 to 750 nm, and its place is only rough.", "The lowest plasmon is taken as the first energy at which ε₁ rises through zero with an ε₂ under 2, or under 5 if that zero is sharp. The strongest peak of energy loss can lie far higher. Over 8 eV ε₁ often grazes zero, so the plasmon can be many eV wide, and another zero could have counted. Its energy hasn't been tested against measurement."], "values": {"unscreened_plasma_energy_of_free_electrons_eV": 4.42, "least_unscreened_plasma_energy_over_polarisations_eV": 4.09, "polarisation_of_plasmon_and_onset": "along b", "lowest_plasmon_eV": 17.26, "interband_onset_eV": null, "reflectance_percent": {"450 nm": 48, "550 nm": 54, "633 nm": 66, "650 nm": 67}, "permittivity_at_633_nm": {"ε1": -9.8, "ε2": 14}, "dip_in_reflectance": {"wavelength_nm": 480, "reflectance_percent": 47}, "interband_ε2": {"0.5 eV": 116, "0.75 eV": 78, "1 eV": 44, "1.25 eV": 29, "1.5 eV": 21, "2 eV": 14, "3 eV": 14, "5 eV": 7.1}, "plasmonic_quality_−ε1/ε2_at_633_nm": 0.69, "colour_CIELAB": {"L*": 79, "a*": 6, "b*": 8, "C*": 10}, "sunlight_absorbed_by_an_opaque_piece_percent": 32, "daylight_through_a_10_nm_film_percent": 33, "width_of_hyperbolic_range_eV": 0.0, "absorption_of_a_small_sphere_in_water_um2_per_um3": {"400 to 700 nm": 19, "700 to 1350 nm": 3.8}, "mean_interband_ε2_from_800_to_2500_nm": 53}, "structure": {"cell": {"a": 8.109, "b": 7.01, "c": 5.267}, "sites": [["Ni", "4c", 0.1096, 0.25, 0], ["Ni", "4c", 0.6426, 0.25, 0], ["Bi", "4d", 0.3786, 0.0902, 0.25], ["Te", "4d", 0.1269, 0.576, 0.25]], "relaxed_in": "r²SCAN", "starting_structure": "a calculated one from the Alexandria database"}, "ground_state": {"method": "r²SCAN", "program": "dft", "energy_above_hull_meV_per_atom": 35, "magnetic_order": "none"}, "notes_on_the_results": {"notes": ["The free electrons' plasma energy is 4.42 eV (4.1 along a, 4.6 along b and 4.5 along c). The plasmon is given for light polarised along b, where the crystal conducts best. With the transitions between bands, the lowest plasmon lies at 17.26 eV, where that polarisation's ε₁ rises through zero and ε₂, with the free electrons' part, is 0.65.", "Up to 8 eV, the mean ε₂ of the transitions between bands has a local peak of 15 at 3.0 eV. For light polarised along b, the ε₂ of the transitions between bands is already over 1 at 0.3 eV, the lowest energy that is looked at, so no onset is given. A clear window, in which it stays under 1 just above the plasmon, is looked for only where the plasmon lies under 5 eV.", "The absorption of a small sphere of it in water has no strong, clear peak between 0.5 and 5 eV, but rises to 75 μm² per μm³ by 5 eV. The sphere's plasmon needs ε₁ near −3.5 and a small ε₂.", "From 2.35 eV to 3.66 eV, ε₁ is negative for one polarisation and positive for another. But to count as hyperbolic it has to be larger in size than ε₂ in both, and no such range is 0.05 eV wide. Within that stretch it comes nearest at 2.59 eV, where ε is −2.9 + 13i along a, −2.1 + 14i along b and 2.2 + 10i along c."]}, "run_times": {"this_property": ["r²SCAN single point with independent-particle optics (16 atoms, 192 k-points, 96-point k-mesh for the optics, 263 bands, k·p interpolation between the k-points): 3.7 min on 4 vCPUs (AMD EPYC)."]}}